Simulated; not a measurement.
{"formula": "Cs3Y2ScSe6", "space_group": "C2/m", "property": "band gap", "method": {"name": "HSE06, without phonons or spin–orbit coupling, but for the values that name the coupling", "program": "dft", "known_error": "In our tests on 150 semiconductors to which it gave 1 to 4 eV, HSE06 missed the measured gap by 0.3 eV on average, and was up to about 1 eV too narrow in ionic ones."}, "notes": ["HSE06's band edges were sought on its k-mesh, at points where the ground state's bands lie at or near their edges, and where its own levels pointed to a narrower gap. So a place that symmetry doesn't fix is usually taken from those bands, and is only rough.", "The change that spin–orbit coupling makes to the gap is from HSE06 made self-consistent with it.", "In our tests on 16 gaps under 4 eV, HSE06 with the coupling was 0.2 eV narrower than measured on average, and it can be 1 eV narrower in an ionic crystal.", "Coordinates of k are in the reciprocal axes of the conventional cell."], "values": {"band_gap_eV": 2.47, "gap_type": "indirect", "valence_top_at": "Γ", "conduction_bottom_at": "zone-boundary point k = (0, 1, 0)", "least_direct_gap_eV": 2.97, "least_direct_gap_at": "near k = (0.5, 0.29, −0.45)", "band_gap_with_spin_orbit_eV": 2.32, "least_direct_gap_with_spin_orbit_eV": 2.93}, "structure": {"cell": {"a": 7.186, "b": 12.448, "c": 8.627, "beta": 106.12}, "sites": [["Cs", "2a", 0, 0, 0], ["Cs", "4g", 0, 0.3302, 0], ["Y", "4h", 0, 0.1664, 0.5], ["Sc", "2d", 0, 0.5, 0.5], ["Se", "4i", 0.2402, 0, 0.6849], ["Se", "8j", 0.2219, 0.3393, 0.6834]], "relaxed_in": "r²SCAN+rVV10", "starting_structure": "a calculated one from the Alexandria database"}, "ground_state": {"method": "r²SCAN+rVV10", "program": "dft", "energy_above_hull_meV_per_atom": 7, "band_gap_eV": 1.95, "magnetic_order": "none"}, "run_times": {"this_property": ["HSE06 single point with band energies, 2 runs (12 atoms, bands at 5 k-points): 10 s (12 k-points) and 19 s (30 k-points) on 16 vCPUs (AMD EPYC).", "r²SCAN+SOC single point with band energies (12 atoms, 18 k-points, with a search for the band edges over many further k-points): 6 s on 16 vCPUs (AMD EPYC).", "HSE06+SOC single point with band energies (12 atoms, 12 k-points, bands at 2 k-points): 84 s on 32 vCPUs (Intel Xeon).", "r²SCAN single point, 2 runs (12 atoms): 11 s (30 k-points) and 23 s (108 k-points) on 4 vCPUs (Intel Xeon).", "r²SCAN single point with band energies, 3 runs (12 atoms, 30 k-points): from 6 s (bands at 77 k-points) to 11 s (bands at 52 k-points) on 16 vCPUs, summing to 26 s.", "Together these used 63 vCPU-minutes."]}}